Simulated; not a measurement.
{"formula": "NaAgSe", "space_group": "Pnma", "property": "Bader charges", "method": {"name": "r²SCAN, with Bader's analysis of the density", "program": "our DFT code", "known_error": "In our tests on over 100 crystals, our DFT code's and VASP's mean charges of an element differed by 0.01 e in the median, and by about 0.3 e at most, in perchlorates, where our DFT code's match a calculation with all the electrons."}, "notes": ["A Bader charge is not an oxidation state: in a salt it's usually smaller, and in an alloy it also counts how the atoms share the space.", "Our own script averages the atoms' charges, and gives any maximum of the density on a bond between two like atoms of a non-metal or metalloid to those atoms.", "The remaining notes are on the crystal's structure and ground state.", "r²SCAN puts Cu's and Ag's filled d levels too high, so such a compound's gap is typically 0.6 to 1.1 eV too narrow, and can close."], "values": {"mean_charges_e": {"Na": 0.85, "Ag": 0.18, "Se": -1.03}, "mean_basin_volumes_Å3": {"Na": 9.4, "Ag": 21.9, "Se": 32.6}}, "structure": {"cell": {"a": 7.326, "b": 4.272, "c": 8.177}, "sites": [["Na", "4c", 0.0356, 0.25, 0.175], ["Ag", "4c", 0.1273, 0.25, 0.5559], ["Se", "4c", 0.2526, 0.25, 0.8722]], "relaxed_in": "r²SCAN", "starting_structure": "a calculated one from the Open Quantum Materials Database"}, "ground_state": {"method": "r²SCAN", "program": "our DFT code", "energy_above_hull_meV_per_atom": 0, "magnetic_order": "none"}, "run_times": {"this_property": ["Our DFT code, r²SCAN single point with Bader charges (12 atoms, 160 k-points): 33 s on 4 vCPUs (Intel Xeon)."]}}